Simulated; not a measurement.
{"formula": "Sr2Br3Cl", "space_group": "C2/m", "property": "orbital make-up of the electronic states", "method": {"name": "r²SCAN+rVV10, with Löwdin's projections of the states", "program": "our DFT code", "known_error": "In our tests on 61 crystals, our DFT code and VASP agreed within 0.05 eV on a centre and 1 point on a share nine times in ten, but another choice of orbitals often changes a share by 10 to 60% of itself, and typically moves a centre by 0.1 eV, or by 0.3 for an early metal's d and 0.7 for a metal's p."}, "notes": ["Our DFT code projects the states on free atoms' orbitals, made orthogonal by Löwdin's method, and our own script averages over energy, so counts and shares are approximate.", "A shell's centre is the mean energy of the middle 80% of its filled states, over all its element's atoms, and its marks are the means around their 10% and 90% points. Its count includes its share of the bonds, so a formally empty shell has one too.", "Energies are from the valence-band top, and states are counted down to −17 eV. A shell may have gaps between its marks, so its centre is a mean and needn't be a level. Weight in a distant band can pull a mark far out, and the centre too.", "The shares of the highest filled and the lowest empty state are means over any states that are degenerate with them. Those within 0.3 eV can differ, since a flatter band nearby can outweigh that state.", "The empty d shell of Sr is projected on for the shares, and not for the counts.", "The d shell of Sr is wide enough to take in part of the neighbours' states, so its weight in the filled states can be too high.", "These states are calculated without spin–orbit coupling, which would split Br 4p.", "The remaining notes are on the crystal's structure and ground state.", "The gap of a halide in r²SCAN+rVV10 is typically 25 to 35% too narrow, by our tests."], "caution": "Some of these results are doubtful; see the notes after them.", "structure": {"cell": {"a": 17.098, "b": 4.693, "c": 10.982, "beta": 113.11}, "sites": [["Sr", "4i", 0.1133, 0, 0.4156], ["Sr", "4i", 0.3601, 0, 0.164], ["Br", "4i", 0.1643, 0, 0.0262], ["Br", "4i", 0.2887, 0, 0.3965], ["Br", "4i", 0.4461, 0, 0.7768], ["Cl", "4i", 0.0723, 0, 0.6581]], "relaxed_in": "r²SCAN+rVV10", "starting_structure": "a calculated one from the Alexandria database"}, "values": {"filled_shells": {"Br 4p": {"electrons_per_atom": 5.8, "centre_eV": -0.97, "lower_mark_eV": -2.0, "upper_mark_eV": -0.3}, "Cl 3p": {"electrons_per_atom": 5.8, "centre_eV": -2.17, "lower_mark_eV": -2.8, "upper_mark_eV": -0.9}}, "shares_within_0.3_eV_of_the_valence_band_top_percent": {"Br 4p": 92, "Cl 3p": 4, "Sr 4d": 3, "the rest": 1}, "shares_within_0.3_eV_of_the_conduction_band_bottom_percent": {"Sr 4d": 28, "Br 4p": 5, "Cl 3p": 1, "the rest": 66}, "shares_of_the_highest_filled_state_percent": {"Br 4p": 96, "Cl 3p": 2, "Sr 4d": 1, "the rest": 1}, "shares_of_the_lowest_empty_state_percent": {"Sr 4d": 7, "Br 4p": 2, "the rest": 90}}, "ground_state": {"method": "r²SCAN+rVV10", "program": "our DFT code", "energy_above_hull_meV_per_atom": 46, "magnetic_order": "none"}, "notes_on_the_results": {"notes": ["The rest of the states lies in shells that aren't named, such as most elements' outer s, or in no orbital, as between the atoms. At the conduction-band bottom it is so large that the named shells are a poor description. Most metals' empty p shells aren't projected on, so their neighbours' counts and shares take in part of that weight."]}, "run_times": {"this_property": ["Our DFT code, r²SCAN+rVV10 single point with density of states, 2 runs (12 atoms, 108 k-points, 1,014-point k-mesh for the density of states): 55 s to 1.9 min each on 16 vCPUs (Intel Xeon).", "Of these, the runs added for the analysis of the shells (methods run: r²SCAN+rVV10) used 31 vCPU-minutes.", "Of these, the runs added for the analysis of the band edges (methods run: r²SCAN+rVV10) used 15 vCPU-minutes.", "A calculation may also rest on runs that weren't added for it."]}}